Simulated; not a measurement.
{"step": "CHCOH* → COH* + CH*", "face": "Ni(111)", "about": "Part of a network of reactions for the thermal atomic layer deposition of Ni on itself. The slab was cut from the crystal at rev-vdW-DF2's lattice (a = 3.497 Å), and is 6.1 Å thick, with its lowest 50% of atoms held. It's a magnet in rev-vdW-DF2, with up to 0.7 μB on an atom, and the learned potentials that proposed its structures take no spin. In rev-vdW-DF2's tests of this slab with Cl, CO and an adatom, a finer k-mesh than the energies' moved an energy of adsorption by up to 0.01 eV (0.8%), a wider cell (where the site was the same) by 0.007 eV (0.4%), and more held layers by 0.01 eV (0.6%), where the percentages are of those energies' mean size. r²SCAN+rVV10 makes the clean slab a stronger magnet than rev-vdW-DF2 does (0.81 μB an atom against 0.65), and can stand apart on it: counted from CH₄ and H₂, it puts a C atom 0.48 eV higher, against at most 0.13 on the pure metals without spin.", "method": "Plane-wave PAW DFT in our DFT code. rev-vdW-DF2 made the structures and vibrations, from starts that learned potentials proposed, and r²SCAN+rVV10, optB88-vdW and RPBE are single points on those structures. optB88-vdW is close kin to rev-vdW-DF2, so their agreement shows little, and RPBE has no dispersion, so it binds large fragments too weakly. A star marks what is adsorbed. Each fragment is alone in its cell on a clean face, where a film that grows is crowded and rough. Energies are electronic, with no zero-point energy unless they say so. The slab is Ni64, with its lowest 32 atoms held, in a cell of 0.85 nm² by 22.5 Å, with a dipole correction. Its k-mesh is 2×2 shifted for structures and 3×3 shifted for energies, which are extrapolated from a Gaussian smearing of 0.2 eV. Each energy had a search for lower electronic states. rev-vdW-DF2's also tested for a magnet, and the other methods have spin only where it found one. Wavenumbers are with the slab held still, so by the reduced mass the stretch of a bond to one of its atoms is too low, by up to about half where that atom is much the lighter. Reactants and products are each at their lowest found, and apart, from runs that aren't among those timed here. Free molecules and solids were relaxed in rev-vdW-DF2 too, in cells and meshes of their own, and each method has one cutoff for them and the slab. Atoms count as bonded within 1.22 times the sum of their covalent radii plus 0.1 Å, and hollows of different stacking aren't told apart.", "search": "The learned potential PET-MAD began 18 scans and 40 guesses with the bonds half made, and refined the lowest, which it also tried at 24 other places. Another learned potential climbed from 32 copies of the lowest tops. DFT tried 4 of the lowest paths, and a lower one may exist. Moves between sites and conformers are taken to be faster than the step. One calculator jumped between all these structures, which is the likely cause of any warning on its trajectory's energy.", "known_errors": ["Against 15 barriers of small molecules on Ru, Rh, Ir and NiAl, derived from measurements (three are those of functionals that match molecular beams, one of them RPBE), the mean absolute error was 0.41 eV (46% of the mean size) in rev-vdW-DF2, 0.50 (55%) in r²SCAN+rVV10, 0.35 (39%) in optB88-vdW and 0.16 (18%) in RPBE. On average rev-vdW-DF2 put the 7 from the gas 0.56 eV (77%) too low, the 5 splittings on the surface 0.29 eV (31%) too low and the 3 recombinations 0.28 eV (22%) too high. In rev-vdW-DF2, 29 differences between them of over 0.2 eV (0.87 on average) were 58% off, and 86% had the right sign. So rev-vdW-DF2 missed our pass mark (0.2 eV and 25%, with differences under 50% off and 85% right in sign). RPBE met it. Trends between faces are barely tested. No measured case had a halogen, a precursor or a large ligand, or was on Mo or a silicide.", "A random 162 steps were searched again on PET-MAD alone, about three times as hard and from another seed. In rev-vdW-DF2 its top was over 0.1 eV lower (about 14% of a typical barrier) in 24, and that much higher in 11. Only 10 of the lower ones were converged saddles that lead to the products, and those were at most 0.5 eV lower.", "As a test of the program alone, VASP made r²SCAN+rVV10 single points on the same structures for 1099 steps of smaller fragments without spin. Its barriers differed from our DFT code's by a mean 0.004 eV (0.6% of their mean size), and by at most 0.03."], "outcome": "The top is a saddle that was converged on DFT's forces, with a negative curvature along its mode. DFT relaxations from its two sides gave the structures before and after it. Those could stop at 0.05 eV/Å, so either may be a shelf and no true minimum.", "top_above_the_reactants_eV": {"rev-vdW-DF2": 0.96, "r²SCAN+rVV10": 1.05, "optB88-vdW": 0.96, "RPBE": 0.99, "range": "0.09 eV, 9% of their mean size (0.09 eV without RPBE)"}, "top_above_the_free_molecule_eV": {"rev-vdW-DF2": -2.33, "r²SCAN+rVV10": -2.4, "optB88-vdW": -2.17, "RPBE": -1.34, "range": "1.06 eV, 51% of their mean size (0.23 eV without RPBE)", "signs": "agree"}, "reaction_energy_eV": {"rev-vdW-DF2": -0.01, "r²SCAN+rVV10": 0.2, "optB88-vdW": -0.04, "RPBE": -0.02, "range": "0.24 eV, of values near zero (0.24 eV without RPBE)", "signs": "differ"}, "rates": {"about": "By transition-state theory, at kT/h over the highest in free energy of the top and the two sides, with no tunnelling, diffusion or count of equivalent paths. Where two fragments meet, a constant is per site, and is to be multiplied by both coverages. The adsorbate's atoms vibrate harmonically on a rigid slab, with imaginary modes and those under 50 cm⁻¹ raised to that, which understates the entropy of what is loosely bound.", "°C": [200, 300, 400], "forward": {"rev-vdW-DF2_zero_point_change_to_the_top_eV": -0.06, "rev-vdW-DF2_prefactor_over_the_top_at_300_°C_per_s": "6.2e+12", "log10_rate_constant_per_s": {"rev-vdW-DF2": [3.2, 4.9, 6.1], "r²SCAN+rVV10": [2.2, 4.1, 5.4], "optB88-vdW": [3.1, 4.9, 6.1], "RPBE": [2.8, 4.6, 5.9], "range": [1.0, 0.8, 0.7], "range_without_RPBE": [1.0, 0.8, 0.7]}}, "backward": {"rev-vdW-DF2_zero_point_change_to_the_top_eV": 0.0, "rev-vdW-DF2_prefactor_over_the_top_at_300_°C_per_s": "3.3e+12", "log10_rate_constant_per_s": {"rev-vdW-DF2": [2.2, 4.0, 5.2], "r²SCAN+rVV10": [3.4, 5.0, 6.1], "optB88-vdW": [1.8, 3.7, 5.0], "RPBE": [1.7, 3.6, 4.9], "range": [1.7, 1.4, 1.2], "range_without_RPBE": [1.6, 1.3, 1.1]}}, "from_the_gas": {"about": "Of an ideal gas that is trapped at every collision, and then either leaves or takes this step, on 15 sites a nm².", "collisions_per_site_and_s_at_10_Pa": [12000.0, 11000.0, 10000.0], "log10_chance_per_collision": {"rev-vdW-DF2": [0.0, 0.0, 0.0], "r²SCAN+rVV10": [0.0, 0.0, 0.0], "optB88-vdW": [0.0, 0.0, 0.0], "RPBE": [0.0, 0.0, 0.0], "range": [0.0, 0.0, 0.0], "range_without_RPBE": [0.0, 0.0, 0.0]}}}, "in_rev-vdW-DF2": {"apart": {"CHCOH*": "C to 3 Ni (×2)", "CH*": "C to 3 Ni", "COH*": "C to 3 Ni"}, "along_the_path": {"before": {"eV_against_the_top_on_the_structures_mesh": -0.95, "parting_C1–C3_Å": 1.42, "bonded": "C to 3 Ni (×2)"}, "top": {"eV_against_the_top_on_the_structures_mesh": 0.0, "parting_C1–C3_Å": 1.87, "bonded": "C to 3 Ni (×2)"}, "after": {"eV_against_the_top_on_the_structures_mesh": -0.82, "parting_C1–C3_Å": 2.77, "bonded": "C to 3 Ni (×2)"}}, "at_the_top": {"bonds_to_the_slab_Å": {"C1–Ni(s)": [1.85, 1.89, 1.95], "C3–Ni(s)": [1.84, 1.86, 2.21]}, "own_bonds_Å": {"C1–H2": 1.1, "C1–C3": 1.87, "C3–O4": 1.34, "O4–H5": 0.98}, "bader_charge_e": -0.56, "bader_charges_e": {"C1": -0.45, "H2": 0.1, "C3": 0.28, "O4": -1.07, "H5": 0.58}, "work_function_eV": {"clean": 5.33, "with_it": 4.85}, "d_band_centre_of_the_bonded_atoms_when_clean_eV": -1.46, "moment_of_the_cell_μB": {"clean": 41.45, "with_it": 39.35}, "largest_move_of_a_slab_atom_Å": 0.16, "wavenumbers_cm-1": "505i 120 174 271 349 418 451 504 611 672 891 1143 1222 3004 3562", "structure_Å": "C1 0.00 0.00 1.26; H2 0.10 -0.21 2.33; C3 -0.87 1.66 1.33; O4 -1.10 1.88 2.63; H5 -1.18 2.84 2.78; Ni(s) 1.31 0.52 0.06; Ni(s) -1.35 0.44 0.02; Ni(s) 0.02 -1.58 0.12; Ni(s) 0.05 2.67 0.08; Ni(s) -2.41 2.63 0.08"}}, "notes": ["No barrier was sought between the gas and its adsorbed state."], "run_times": ["a search for a fragment's poses with the learned potential PET-MAD (69 atoms): 499 s on 16 vCPUs (Intel Xeon).", "a search for a step's saddles with the learned potential PET-MAD (69 atoms): 1,176 s on 16 vCPUs (AMD EPYC).", "rev-vdW-DF2 search for a saddle and its ends in our DFT code, with the learned potential PET-MAD choosing the steps, 2 runs (69 atoms): 1,022 to 2,678 s each on 16 vCPUs (AMD EPYC, Intel Xeon).", "rev-vdW-DF2 relaxation of a slab in our DFT code (64 atoms): 78 s on 16 vCPUs (AMD EPYC).", "rev-vdW-DF2 single point on a slab in our DFT code, with a search for lower electronic states, 3 runs (64 to 69 atoms): 145 to 476 s each on 16 vCPUs (AMD EPYC, Intel Xeon).", "r²SCAN+rVV10 single point on a slab in our DFT code, with a search for lower electronic states, 2 runs (64 to 69 atoms): 542 to 550 s each on 16 vCPUs (AMD EPYC, Intel Xeon).", "optB88-vdW single point on a slab in our DFT code, with a search for lower electronic states, 2 runs (64 to 69 atoms): 158 to 276 s each on 16 vCPUs (AMD EPYC, Intel Xeon).", "RPBE single point on a slab in our DFT code, with a search for lower electronic states, 2 runs (64 to 69 atoms): 191 to 316 s each on 16 vCPUs (Intel Xeon).", "searches for saddles and their ends with a learned potential, and not DFT (69 atoms): 16 s on one shared H100.", "rev-vdW-DF2 force constants of an adsorbate by finite differences in our DFT code (69 atoms): 813 s on 16 vCPUs (Intel Xeon)."]}